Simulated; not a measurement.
{"title": "PH₃(g) → PH₂* + H*, at neighbouring atoms of two dimers in one row (bare Si and bare Si) on Si(001)-2×1", "sort": "dissociative adsorption", "process": "epitaxy on Si from the vapour, or its doping, pretreatment or contamination", "equation": "PH₃(g) → PH₂* + H*", "surface": "Si(001)-2×1: rows of dimers, eight to a cell. It is clean. The site is neighbouring atoms of two dimers in one row (Si and Si), which are bare. In the equation, * marks a group on the surface.", "molecules": ["phosphine"], "series": [{"series": "dissociative adsorption, as the reaction changes (crystal: Si; face: (001)-2×1; cover of the other sites: none; at neighbouring atoms of two dimers in one row (bare Si and bare Si))", "what_changes": "the reaction", "here": "PH₃(g) → PH₂* + H*"}, {"series": "dissociative adsorption, as the site changes (reaction: PH₃(g) → PH₂* + H*; crystal: Si; face: (001)-2×1; cover of the other sites: none)", "what_changes": "the site", "here": "at neighbouring atoms of two dimers in one row (bare Si and bare Si)"}, {"series": "dissociative adsorption, as the crystal changes (reaction: PH₃(g) → PH₂* + H*; face: (001)-2×1; cover of the other sites: none; site: neighbouring atoms of two dimers in one row)", "what_changes": "the crystal", "here": "Si, at neighbouring atoms of two dimers in one row (bare Si and bare Si)"}, {"series": "dissociative adsorption, as the cover of the other sites changes (reaction: PH₃(g) → PH₂* + H*; crystal: Si; face: (001)-2×1; at neighbouring atoms of two dimers in one row (bare Si and bare Si))", "what_changes": "the cover of the other sites", "here": "none"}, {"series": "dissociative adsorption, as the site's atoms change (reaction: PH₃(g) → PH₂* + H*; crystal: Si; face: (001)-2×1; cover of the other sites: none; site: neighbouring atoms of two dimers in one row)", "what_changes": "the site's atoms", "here": "at neighbouring atoms of two dimers in one row (bare Si and bare Si)"}], "method": {"slab": "The slab has 7 atomic layers, and was built at the bulk's r²SCAN+rVV10 lattice constants. Its lowest two layers are held, as is the underside's ending of H. The top's reconstruction and cover were chosen, and weren't tested against others. For this record DFT relaxed all but the 64 held atoms of the slab's 144 (Si₁₁₂H₃₂), in a periodic cell of 15.37 by 15.37 Å at 90° (2.36 nm²) that is 25 Å high.", "dft": "Plane-wave PAW DFT in our DFT code, with a cutoff of 510 eV (around which the plane waves fade out), the single k-point (0.25, 0.25), Gaussian smearing of 0.02 eV and a dipole correction. Each gas is one molecule in a box, at the same cutoff. Structures were converged on r²SCAN+rVV10's own forces, to 0.03 eV/Å unless a doubt says otherwise, by our optimiser, in which a learned potential only chooses the next point. Each energy is then a single point with a search for lower electronic states, magnetic ones included. The values in HSE06-D3(BJ), rev-vdW-DF2 and RPBE are such single points on r²SCAN+rVV10's structures, and not those methods' own minima or saddles. RPBE has no dispersion term, so can put a state that dispersion binds, as it does a large adsorbed molecule, far too high.", "search": "Paths were searched with the potential PET-MAD (PET-MAD-S 1.6, learned from r²SCAN without spin), with D3(BJ) added. From 2 choices of reacting atoms it relaxed 98 poses with the bonds half made, tried to climb from 4 of them to saddles, and drove the bonds from 10 other starts, and found 12 paths, repeats included. 2 of the lowest paths were then tried in DFT. The record gives one that runs downhill from the gas if there is one, and otherwise the lowest, preferring those without side reactions. Each saddle has a negative curvature in DFT, and was followed down on both sides. A lower path, or another reaction altogether, may exist. Any barrier between the gas and the path's start wasn't searched for in DFT.", "zero_point_terms": "They are harmonic, from the vibrations of 11 atoms at and around the reacting bonds, with all the others held. Each is for r²SCAN+rVV10's own states, and needn't suit a method whose value is between others.", "warnings": "The optimiser's points go through the program's interface for dynamics, which can warn of a trajectory's energy whenever the search jumps to an unrelated structure. A real change of electronic state at a given structure shows against its single point, and is then listed as a doubt."}, "known_errors": ["This sort of step missed our check against measurements. Against 3 measured activation energies of hydrides' and HCl's sticking on Si(001) and Ge(001), with zero-point terms added and the lowest of our mechanisms for each, r²SCAN+rVV10 was off by 0.33 eV on average (98% of their mean size), and too low in each. On the same structures the error was 0.26 eV (77%) in HSE06-D3(BJ), 0.21 eV (62%) in rev-vdW-DF2, 0.19 eV (57%) in RPBE. An apparent activation energy of sticking is only a rough measure of the saddle's energy from the gas.", "In 94 random steps of this kind, a second search with two to four times the tries found a path more than 0.1 eV lower, or one with no barrier, in 6, where barriers averaged 1.0 eV. Six slower ones hadn't ended, and neither search can find a mechanism that wasn't among its routes.", "On our structures, mostly of non-metals, VASP's single points repeated 133 of r²SCAN+rVV10's barriers to 0.008 eV on average (1% of their mean size), and 159 reaction energies to 0.012 eV (1%). A finer k-mesh moved such values by under 0.01 eV on average (under 1%), and by 0.17 eV at most.", "Energies are electronic ones, extrapolated to no smearing, with no zero-point, thermal or entropy terms and no spin–orbit coupling. They hold for this slab and coverage, and the slab's size wasn't varied for this case."], "doubts": ["Some of these results are doubtful; see the notes after them."], "reacting_bonds": {"site_and_mechanism": "PH₂ goes to a surface Si atom and H to the other", "bonds_to_form": ["P145–Si15", "H146–Si11"], "bonds_to_break": ["P145–H146"]}, "outcome": "One saddle was found on the path.", "values": [{"quantity": "barrier", "definition": "The energy of the saddle less that of the path's start.", "eV": {"r²SCAN+rVV10": 0.43, "HSE06-D3(BJ)": 0.53, "rev-vdW-DF2": 0.41, "RPBE": 0.41}, "agreement": "The slab's 3 methods with dispersion span 0.12 eV, or 28% of r²SCAN+rVV10's value.", "zero_point_term_to_add_eV": {"r²SCAN+rVV10": -0.12}}, {"quantity": "saddle's energy from the gas", "definition": "The energy of the saddle less that of the reactants apart. It's negative where the saddle lies below the gas's level.", "eV": {"r²SCAN+rVV10": -0.87, "HSE06-D3(BJ)": -0.9, "rev-vdW-DF2": -0.73, "RPBE": -0.3}, "agreement": "The slab's 3 methods with dispersion agree on the sign, and span 0.17 eV, or 20% of r²SCAN+rVV10's value. RPBE, without dispersion, has the same sign as r²SCAN+rVV10.", "zero_point_term_to_add_eV": {"r²SCAN+rVV10": -0.02}}, {"quantity": "reverse barrier", "definition": "The energy of the saddle less that of the path's end.", "eV": {"r²SCAN+rVV10": 1.39, "HSE06-D3(BJ)": 1.35, "rev-vdW-DF2": 1.11, "RPBE": 1.16}, "agreement": "The slab's 3 methods with dispersion span 0.28 eV, or 20% of r²SCAN+rVV10's value.", "zero_point_term_to_add_eV": {"r²SCAN+rVV10": -0.08}}, {"quantity": "adsorption energy", "definition": "The energy of the path's start less that of the reactants apart. It's negative where the gas binds. In that state Si15–P145 formed already, though none of the step's bonds has parted. Only places near the reacting sites were searched.", "eV": {"r²SCAN+rVV10": -1.3, "HSE06-D3(BJ)": -1.42, "rev-vdW-DF2": -1.14, "RPBE": -0.71}, "agreement": "The slab's 3 methods with dispersion agree on the sign, and span 0.28 eV, or 22% of r²SCAN+rVV10's value. RPBE, without dispersion, has the same sign as r²SCAN+rVV10.", "zero_point_term_to_add_eV": {"r²SCAN+rVV10": 0.1}}, {"quantity": "reaction energy", "definition": "The energy of the path's end less that of the reactants apart. It's negative where the step releases energy. The product is the minimum in which this path ends, and may not be the lowest.", "eV": {"r²SCAN+rVV10": -2.26, "HSE06-D3(BJ)": -2.24, "rev-vdW-DF2": -1.84, "RPBE": -1.46}, "agreement": "The slab's 3 methods with dispersion agree on the sign, and span 0.42 eV, or 19% of r²SCAN+rVV10's value. RPBE, without dispersion, has the same sign as r²SCAN+rVV10.", "zero_point_term_to_add_eV": {"r²SCAN+rVV10": 0.06}}], "rate_constants": {"about": "log₁₀ of rates in s⁻¹ over one saddle at one site, by harmonic transition-state theory. Each takes its method's energies, and r²SCAN+rVV10's quantum vibrations of the atoms that the zero-point terms cover, with those under 50 cm⁻¹ raised to that. The spread is that of the methods with dispersion. It isn't the whole error, since tunnelling, other paths, anharmonic motion and the other atoms' entropy are left out. None is given where a barrier is too low for the theory, or from a molecule that the method binds by under 3kT. They haven't been checked against measurements, and aren't rates of growth or etching.", "tables": [{"of": "From the path's start over the saddle. The molecule can desorb instead, so this doesn't rank gases by how readily they react.", "rates": [{"celsius": 400, "log10_per_second": {"r²SCAN+rVV10": 10.0, "HSE06-D3(BJ)": 9.2, "rev-vdW-DF2": 10.1, "RPBE": 10.1}, "spread_in_decades": 0.9}, {"celsius": 600, "log10_per_second": {"r²SCAN+rVV10": 10.6, "HSE06-D3(BJ)": 10.0, "rev-vdW-DF2": 10.6, "RPBE": 10.7}, "spread_in_decades": 0.6}, {"celsius": 800, "log10_per_second": {"r²SCAN+rVV10": 10.9, "HSE06-D3(BJ)": 10.5, "rev-vdW-DF2": 11.0, "RPBE": 11.0}, "spread_in_decades": 0.5}, {"celsius": 1000, "log10_per_second": {"r²SCAN+rVV10": 11.2, "HSE06-D3(BJ)": 10.8, "rev-vdW-DF2": 11.3, "RPBE": 11.3}, "spread_in_decades": 0.5}]}, {"of": "Backwards from the path's end over the saddle.", "rates": [{"celsius": 400, "log10_per_second": {"r²SCAN+rVV10": 2.7, "HSE06-D3(BJ)": 3.0, "rev-vdW-DF2": 4.7, "RPBE": 4.4}, "spread_in_decades": 2.0}, {"celsius": 600, "log10_per_second": {"r²SCAN+rVV10": 5.0, "HSE06-D3(BJ)": 5.2, "rev-vdW-DF2": 6.6, "RPBE": 6.3}, "spread_in_decades": 1.6}, {"celsius": 800, "log10_per_second": {"r²SCAN+rVV10": 6.4, "HSE06-D3(BJ)": 6.6, "rev-vdW-DF2": 7.7, "RPBE": 7.5}, "spread_in_decades": 1.3}, {"celsius": 1000, "log10_per_second": {"r²SCAN+rVV10": 7.4, "HSE06-D3(BJ)": 7.6, "rev-vdW-DF2": 8.5, "RPBE": 8.3}, "spread_in_decades": 1.1}]}]}, "notes": ["HSE06-D3(BJ)'s values are less sure, since the program warned of the surface before the step, the path's start, the saddle and the path's end (dispersion reference change)."], "states": {"about": "All of these are r²SCAN+rVV10's, unless a key names another method. An atom's number is its place in the cell, and a bonded neighbour is any atom within about 1.3 times the sum of the covalent radii, which at a saddle can be a mere contact. Energies count from the surface before the step, with any arriving gas far away. An imaginary wavenumber is from DFT's curvature along a direction that the optimiser's model gave, so its size is a lower limit. Stiff vibrations are the harmonic ones above 1300 cm⁻¹, of the atoms around the reacting bonds alone. Bader's charges are left out where their basins were doubtful, and on a slab with covalent bonds between like atoms, where their signs can mislead. Löwdin's are on another scale, and are too positive by the electrons that their orbitals miss, as their mean shows. Atoms' moments are Hirshfeld's. A slab's gap and edges are those of the whole thin slab at its k-points, surface states and underside included, so they aren't the material's own. Those points omit Γ, so they can overstate even the slab's gap, and serve only to compare states. Where a molecule has no bound empty level, its LUMO is a state of its box. The dipole is the whole cell's, and is positive where its positive end is on top.", "in_order": [{"state": "the surface before the step", "is": "a minimum", "bonded_neighbours_Å": {"Si11": "Si12 2.34, Si23 2.39, Si27 2.39", "Si15": "Si27 2.33, Si31 2.33, Si16 2.34"}, "loewdin_charges_e": {"Si11": -0.12, "Si15": 0.24, "mean of all atoms": 0.04}, "gap_eV": {"r²SCAN+rVV10": 0.58, "HSE06-D3(BJ)": 0.96}, "band_edges_from_the_vacuum_eV": {"r²SCAN+rVV10": {"highest_filled": -5.34, "lowest_empty": -4.76}, "HSE06-D3(BJ)": {"highest_filled": -5.51, "lowest_empty": -4.55}}, "dipole_e_Å": -0.33}, {"state": "the arriving gas", "is": "a molecule of PH₃", "lengths_Å": {"P145–H146": 1.42}, "stiff_vibrations_per_cm": [2395, 2403, 2405], "bonded_neighbours_Å": {"P145": "H146 1.42, H147 1.42, H148 1.42", "H146": "P145 1.42"}, "loewdin_charges_e": {"P145": 0.06, "H146": 0.04, "mean of all atoms": 0.05}, "homo_lumo_gap_eV": {"r²SCAN+rVV10": 6.77, "HSE06-D3(BJ)": 6.92}}, {"state": "the path's start", "is": "a minimum", "energy_eV": -1.3, "lengths_Å": {"P145–Si15": 2.29, "H146–Si11": 3.66, "P145–H146": 1.41}, "stiff_vibrations_per_cm": [2373, 2456, 2472], "bonded_neighbours_Å": {"Si11": "Si12 2.33, Si23 2.38, Si27 2.39", "Si15": "P145 2.29, Si31 2.36, Si27 2.36, Si16 2.43", "P145": "H146 1.41, H148 1.41, H147 1.41, Si15 2.29", "H146": "P145 1.41"}, "loewdin_charges_e": {"Si11": -0.2, "Si15": 0.1, "P145": 0.47, "H146": 0.08, "mean of all atoms": 0.04}, "gap_eV": {"r²SCAN+rVV10": 0.61, "HSE06-D3(BJ)": 0.99}, "dipole_e_Å": 0.19}, {"state": "the saddle", "is": "a saddle", "energy_eV": -0.87, "lengths_Å": {"P145–Si15": 2.26, "H146–Si11": 1.86, "P145–H146": 1.72}, "angles_deg": {"H146–P145–Si15": 99, "P145–H146–Si11": 142}, "imaginary_wavenumber_per_cm": 936, "stiff_vibrations_per_cm": [2405, 2436], "bonded_neighbours_Å": {"Si11": "H146 1.86, Si12 2.36, Si27 2.38, Si23 2.38", "Si15": "P145 2.26, Si31 2.37, Si27 2.37, Si16 2.44", "P145": "H148 1.41, H147 1.41, H146 1.72, Si15 2.26", "H146": "P145 1.72, Si11 1.86"}, "loewdin_charges_e": {"Si11": -0.1, "Si15": 0.11, "P145": 0.26, "H146": 0.03, "mean of all atoms": 0.04}, "gap_eV": {"r²SCAN+rVV10": 0.57, "HSE06-D3(BJ)": 0.94}, "dipole_e_Å": 0.03}, {"state": "the path's end", "is": "a minimum", "energy_eV": -2.26, "lengths_Å": {"P145–Si15": 2.27, "H146–Si11": 1.49, "P145–H146": 3.81}, "stiff_vibrations_per_cm": [2172, 2338, 2360], "bonded_neighbours_Å": {"Si11": "H146 1.49, Si23 2.36, Si27 2.36, Si12 2.39", "Si15": "P145 2.27, Si27 2.36, Si31 2.36, Si16 2.40", "P145": "H148 1.42, H147 1.43, Si15 2.27", "H146": "Si11 1.49"}, "loewdin_charges_e": {"Si11": 0.17, "Si15": 0.15, "P145": -0.01, "H146": -0.04, "mean of all atoms": 0.04}, "moments_muB": {"cell": 0.0, "Si12": -0.56, "Si16": 0.55}, "gap_eV": {"r²SCAN+rVV10": 0.58, "HSE06-D3(BJ)": 0.94}, "dipole_e_Å": -0.24}]}, "structures": {"about": "Positions in Å of the reacting groups and the atoms that hold them, with the vacuum along +z. The slab is periodic in its plane, so two bonded atoms may be printed a cell apart. The minima and saddles are r²SCAN+rVV10's.", "the path's start": "Si11 8.31 7.71 15.23; Si12 10.54 7.70 14.52; Si15 8.55 11.53 14.76; Si16 10.91 11.53 15.33; Si23 7.79 5.87 13.81; Si27 7.82 9.52 13.76; Si31 7.81 13.54 13.76; P145 7.45 11.51 16.77; H146 7.74 10.43 17.62; H147 6.04 11.47 16.67; H148 7.66 12.62 17.61", "the saddle": "Si11 8.33 7.78 15.13; Si12 10.61 7.72 14.52; Si15 8.52 11.49 14.88; Si16 10.92 11.51 15.30; Si23 7.76 5.86 13.83; Si27 7.84 9.58 13.65; Si31 7.80 13.50 13.84; P145 7.69 10.65 16.80; H146 7.97 8.98 16.50; H147 6.28 10.80 16.86; H148 8.09 11.30 17.99", "the path's end": "Si11 8.42 7.69 14.99; Si12 10.82 7.67 14.92; Si15 8.35 11.55 14.99; Si16 10.75 11.53 14.93; Si23 7.78 5.80 13.75; Si27 7.79 9.61 13.77; Si31 7.80 13.51 13.80; P145 7.61 11.38 17.13; H146 7.88 7.66 16.38; H147 6.25 11.58 16.76; H148 7.82 12.76 17.42"}, "notes_on_the_results": {"doubts": ["A lower electronic state turned up at the path's end, and was relaxed there. The path itself was followed in a higher one."]}, "run_times": ["relaxations with the learned potential PET-MAD and D3(BJ) (144 atoms): 34 s on 8 vCPUs (AMD EPYC).", "r²SCAN+rVV10 relaxation in our DFT code, with the learned potential PET-MAD choosing the steps, 7 runs (144 to 148 atoms): 44 to 319 s each on 16 vCPUs (AMD EPYC, Intel Xeon).", "r²SCAN+rVV10 single point in our DFT code, with a search for lower electronic states, 10 runs (144 to 148 atoms): 110 to 486 s each on 16 vCPUs (AMD EPYC, Intel Xeon).", "search for the step's paths with the learned potential PET-MAD and D3(BJ) (148 atoms): 2,047 s on 16 vCPUs (Intel Xeon).", "r²SCAN+rVV10 relaxation of a molecule in our DFT code, with the learned potential PET-MAD choosing the steps, 2 runs (4 atoms): 12 to 22 s each on 8 vCPUs (AMD EPYC).", "r²SCAN+rVV10 single point of a molecule in our DFT code, with a search for lower electronic states (4 atoms): 16 s on 8 vCPUs (AMD EPYC).", "r²SCAN+rVV10 search for saddles and their ends in our DFT code, with the learned potential PET-MAD choosing the steps (148 atoms): 553 s on 16 vCPUs (AMD EPYC).", "rev-vdW-DF2 single point of a molecule in our DFT code, with a search for lower electronic states (4 atoms): 9 s on 8 vCPUs (AMD EPYC).", "RPBE single point of a molecule in our DFT code, with a search for lower electronic states (4 atoms): 6 s on 8 vCPUs (AMD EPYC).", "HSE06-D3(BJ) single point of a molecule in our DFT code, with a search for lower electronic states (4 atoms): 10 s on 8 vCPUs (AMD EPYC).", "rev-vdW-DF2 single point in our DFT code, with a search for lower electronic states (144 atoms): 54 s on 16 vCPUs (AMD EPYC).", "RPBE single point in our DFT code, with a search for lower electronic states (144 atoms): 43 s on 16 vCPUs (AMD EPYC).", "HSE06-D3(BJ) single point in our DFT code, with a search for lower electronic states (144 atoms): 22 s on one H200.", "rev-vdW-DF2 single points on 3 structures in our DFT code, with a search for lower electronic states (148 atoms): 297 s on 16 vCPUs (AMD EPYC).", "RPBE single points on 3 structures in our DFT code, with a search for lower electronic states (148 atoms): 185 s on 16 vCPUs (AMD EPYC).", "HSE06-D3(BJ) single points on 3 structures in our DFT code, with a search for lower electronic states (148 atoms): 62 s on one H200.", "r²SCAN+rVV10 force constants by finite differences in our DFT code, 4 runs (144 to 148 atoms): 349 to 1,976 s each on 16 vCPUs (AMD EPYC).", "r²SCAN+rVV10 force constants by finite differences in our DFT code (4 atoms): 36 s on 8 vCPUs (AMD EPYC)."]}